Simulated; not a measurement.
{"formula": "CsUTe2", "space_group": "P6_3/mmc", "property": "relaxed structure and formation energy", "method": {"name": "r²SCAN+rVV10", "program": "dft", "known_error": "On compounds of Pa to Cm in our tests, with or without rVV10, it missed over 50 measured formation enthalpies by 0.07 to 0.08 eV per atom and 147 volumes by 2.2% on average. Its competing phases and elements may have used any of our builds. Put on one zero, their energies agreed within 0.13 meV per atom in nine of ten, but about one magnetic run in fifty ended in another state."}, "notes": ["A learned potential took the relaxation's first steps, and DFT finished it. No distortion of lower symmetry was looked for, except any that an order of spins or orbitals brings, so the crystal may be unstable against one.", "The hull is built from a list of measured and predicted phases of these elements, in the same method. Most of those were relaxed by a learned potential and then loosely by DFT, which in a few left the potential's cell as it was.", "In our tests the cohesive energies of Th to Cm missed by up to 1 eV per atom.", "The formation energy is relative to bcc Cs, α-U and trigonal Te.", "Our list of phases has no other structure of this formula, so none was compared.", "A partly filled 5f shell has several states in r²SCAN, and a calculation can end in one that is up to 0.1 eV per atom above the lowest, with another gap and another ranking of the magnetic orders.", "The moments on uranium are the spins alone, without the orbital moment, which opposes the spin and is usually as large or larger. The real moments on uranium, and their order, may be quite different, or they may vanish.", "Uranium has no stable isotope, so this crystal is radioactive.", "r²SCAN+rVV10 can choose the wrong magnetic order, or give one to a crystal that really has none."], "caution": "Some of these results are doubtful; see the notes after them.", "structure": {"cell": {"a": 4.635, "c": 17.758}, "sites": [["Cs", "2c", "1/3", "2/3", 0.25], ["U", "2a", 0, 0, 0], ["Te", "4f", "1/3", "2/3", 0.5986]], "relaxed_in": "r²SCAN+rVV10", "before_relaxation": {"source": "a calculated one from the Alexandria database", "space_group": "P6_3/mmc", "cell": {"a": 4.535, "c": 18.051}, "sites": [["Cs", "2c", "1/3", "2/3", 0.25], ["U", "2a", 0, 0, 0], ["Te", "4f", "1/3", "2/3", 0.5968]]}}, "values": {"formation_energy_eV_per_atom": -1.262, "energy_above_hull_meV_per_atom": 0, "cohesive_energy_eV_per_atom": 4.21, "band_gap_eV": 0.27, "gap_is_direct": true, "least_direct_gap_eV": 0.27, "density_g_per_cm3": 6.29, "volume_Å3_per_atom": 41.29, "magnetic_order": "antiferromagnetic", "kind_of_order_is_decided_in_this_method": true, "net_moment_μB_per_formula_unit": 0.0, "dimensions_of_bonding": 3, "is_polar": false, "nearest_neighbours_Å": {"U–Te": 3.2, "Cs–Te": 3.79}, "neighbours": {"Cs": "6 Te at 3.79 Å [CsTe₆ trigonal prism]", "U": "6 Te at 3.20 Å [UTe₆ octahedron]", "Te": "3 U at 3.20 Å and 3 Cs at 3.79 Å"}, "lowest_mixture_of_other_formulas": [{"formula": "Cs2U3Te6", "space_group": "C2/m", "share_of_atoms": 0.825, "formation_energy_eV_per_atom": -1.194, "structure_is_from": "Alexandria"}, {"formula": "Cs2Te", "space_group": "Pnma", "share_of_atoms": 0.15, "formation_energy_eV_per_atom": -1.257, "structure_is_from": "the Materials Project"}, {"formula": "U", "share_of_atoms": 0.025}], "energy_above_that_mixture_meV_per_atom": -89}, "notes_on_the_results": {"notes": ["Through its 6 Te, U shares edges with 6 U. That count leaves out Cs.", "The relaxed crystal is itself among the listed phases, one from Alexandria.", "Its gap is called direct or indirect in the zone of the magnetic cell, which is twice as large as the crystal's primitive cell and folds its bands. Spin–orbit coupling, which is left out, splits the 5f bands of uranium, and may change the band gap markedly.", "Its bands and formation energy have no values with spin–orbit coupling, since the further runs for that didn't find the crystal's gap again, even without the coupling. Those runs have no gap, with the coupling or without it.", "In r²SCAN+rVV10, a gap as narrow as this crystal's is often half the real one, or less."]}, "run_times": {"relaxation_and_ground_state": ["The learned potential PET-OMat, first guess at the structure, which DFT may not use (8 atoms): 11 s on 4 vCPUs (AMD EPYC).", "r²SCAN+rVV10 single point, 3 runs (8 atoms, spin-polarised): from 53 s to 2.2 min (both of those: 128 k-points, light settings) on 4 vCPUs, summing to 5.2 min.", "r²SCAN+rVV10 single point, 5 runs (spin-polarised): from 55 s to 3.1 min (both of those: 16 atoms, 64 k-points, light settings) on 16 vCPUs, summing to 9.0 min.", "r²SCAN+rVV10 relaxation, 6 runs (spin-polarised): from 2.5 min (8 atoms, 243 k-points, 9 steps) to 15 min (16 atoms, 30 k-points, 5 steps) on 16 vCPUs, summing to 40 min.", "r²SCAN+rVV10 relaxation (16 atoms, 216 k-points, spin-polarised, 2 steps): 9.8 min on 32 vCPUs (AMD EPYC).", "r²SCAN+rVV10 single point (8 atoms, 128 k-points, light settings): 25 s on 4 vCPUs (Intel Xeon).", "r²SCAN+rVV10 relaxation, with its SCF unconverged, 2 runs (16 atoms, spin-polarised): 2.6 min (30 k-points) and 8.1 min (216 k-points) on 16 vCPUs (Intel Xeon).", "r²SCAN+rVV10 single point with band energies, 4 runs (16 atoms, spin-polarised): from 1.9 min (27 k-points, bands at 8 k-points) to 11 min (128 k-points, bands at 38 k-points) on 16 vCPUs (Intel Xeon), summing to 25 min.", "r²SCAN+rVV10+SOC single point with band energies (16 atoms, 27 k-points, bands at 8 k-points): 8.5 min on 16 vCPUs (Intel Xeon).", "Together these used 30 vCPU-hours."]}}